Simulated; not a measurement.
{"formula": "LaMnNi2", "space_group": "R-3m", "property": "relaxed structure and formation energy", "method": {"name": "r²SCAN", "program": "dft", "known_error": "On magnetic metals in our tests, it missed measured formation enthalpies by 0.08 eV per atom and volumes by 2% on average. Its competing phases and elements may have used any of our builds. Put on one zero, their energies agreed within 0.13 meV per atom in nine of ten, but about one magnetic run in fifty ended in another state."}, "notes": ["A learned potential took the relaxation's first steps, and DFT finished it. No distortion of lower symmetry was looked for, except any that an order of spins or orbitals brings, so the crystal may be unstable against one.", "The hull is built from a list of measured and predicted phases of these elements, in the same method. Most of those were relaxed by a learned potential and then loosely by DFT, which in a few left the potential's cell as it was.", "In our tests the cohesive energies of 22 transition metals missed by 0.4 eV per atom on average, and a compound carries its elements' errors in proportion.", "The states at the Fermi level are averaged over about 0.1 eV.", "Our list of phases has no other structure of this formula, so none was compared.", "r²SCAN can give a metal moments that are too large, or that the real one lacks, and can choose the wrong order."], "caution": "Some of these results are doubtful; see the notes after them.", "values": {"formation_energy_eV_per_atom": -0.25, "energy_above_hull_meV_per_atom": 28, "cohesive_energy_eV_per_atom": 4.37, "band_gap_eV": 0.0, "states_at_fermi_level_per_eV_per_atom": 0.56, "unenhanced_sommerfeld_coefficient_mJ_per_K2_per_mol_of_atoms": 1.33, "density_g_per_cm3": 7.01, "volume_Å3_per_atom": 18.44, "magnetic_order": "antiferromagnetic", "kind_of_order_is_decided_in_this_method": true, "net_moment_μB_per_formula_unit": 0.0, "dimensions_of_bonding": 3, "is_polar": false, "nearest_neighbours_Å": {"Mn–Ni": 2.46, "La–Ni": 2.84}, "neighbours": {"La": "8 Ni (2 at 2.84 and 6 at 3.14 Å) and 6 Mn at 3.42 Å", "Mn": "6 Ni at 2.46 Å and 6 La at 3.42 Å [icosahedron]", "Ni": "3 Mn at 2.46 Å, 3 Ni at 2.56 Å and 4 La (1 at 2.84 and 3 at 3.14 Å)"}, "lowest_mixture_of_other_formulas": [{"formula": "LaNi", "space_group": "Cmcm", "share_of_atoms": 0.5, "formation_energy_eV_per_atom": -0.264, "structure_is_from": "the Materials Project"}, {"formula": "MnNi", "space_group": "Pm-3m", "share_of_atoms": 0.5, "formation_energy_eV_per_atom": -0.292, "structure_is_from": "the Materials Project"}], "energy_above_that_mixture_meV_per_atom": 28}, "structure": {"cell": {"a": 4.192, "c": 14.534}, "sites": [["La", "3a", 0, 0, 0], ["Mn", "3b", 0, 0, 0.5], ["Ni", "6c", 0, 0, 0.1957]], "relaxed_in": "r²SCAN", "before_relaxation": {"source": "a calculated one from the Alexandria database", "space_group": "R-3m", "cell": {"a": 4.182, "c": 14.47}, "sites": [["La", "3a", 0, 0, 0], ["Mn", "3b", 0, 0, 0.5], ["Ni", "6c", 0, 0, 0.197]]}}, "notes_on_the_results": {"notes": ["The formation energy is relative to double hcp La, antiferromagnetic δ-Mn (lower in r²SCAN than its usual form) and ferromagnetic fcc Ni.", "In its magnetic order, a distortion strains the crystal by up to 0.8% and shifts atoms by up to 0.02 Å, which is averaged out in the structure that is given."]}, "run_times": {"relaxation_and_ground_state": ["The learned potential PET-OMat, first guess at the structure, which DFT may not use (4 atoms): 8 s on 4 vCPUs (Intel Xeon).", "r²SCAN single point, 6 runs (spin-polarised): from 4 s (4 atoms, 196 k-points) to 10 s (8 atoms, 392 k-points, light settings) on 4 vCPUs (AMD EPYC), summing to 43 s.", "r²SCAN single point, 6 runs (spin-polarised): from 9 s (8 atoms, 350 k-points, light settings) to 29 s (16 atoms, 216 k-points, light settings) on 16 vCPUs (AMD EPYC), summing to 90 s.", "r²SCAN relaxation, 3 runs (spin-polarised): from 12 s (4 atoms, 675 k-points, 6 steps) to 24 s (4 atoms, 3,125 k-points, 5 steps) on 16 vCPUs (AMD EPYC), summing to 48 s.", "r²SCAN single point with band energies (8 atoms, 576 k-points, bands at 418 k-points, spin-polarised): 36 s on 16 vCPUs (AMD EPYC).", "Together these used 50 vCPU-minutes."]}}